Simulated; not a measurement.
{"series": "dissociative adsorption, as the face changes (reaction: PH₃(g) → PH₂* + H*; crystal: AlN; cover of the other sites: none)", "what_changes": "the face", "about": "These values are gathered from the members' own records, and the series may have further members that aren't given here. A pair of members is compared in the methods that have both. The methods disagree on it if two put it in opposite orders, each by more than any stated margin, and it's otherwise too close to tell if one is within that margin. Signs are counted likewise. A percentage is null where the mean size is within the margin. Agreement between methods doesn't show that they're right.", "quantities": [{"quantity": "the barrier from the lowest earlier minimum on the surface to the saddle, in eV", "methods_and_checks": ["Plane-wave PAW DFT on slabs in VASP 6.6.1, with no zero-point terms. A learned potential proposed the structures, r²SCAN+rVV10 converged them, and any other method is a single point on those. This sort of step missed our check against measurements. Against 3 measured activation energies of hydrides' and HCl's sticking on Si(001) and Ge(001), with zero-point terms added and the lowest of our mechanisms for each, r²SCAN+rVV10 was off by 0.33 eV on average (98% of their mean size), and too low in each. On the same structures the error was 0.26 eV (77%) in HSE06-D3(BJ), 0.21 eV (62%) in rev-vdW-DF2, 0.19 eV (57%) in RPBE. An apparent activation energy of sticking is only a rough measure of the saddle's energy from the gas. These checks, and any counts of repeated searches, are from calculations in our DFT code, another code. On our DFT code's structures for 81 cases, VASP's barriers and energies differed from that code's by a mean 0.016 eV in r²SCAN+rVV10 (1.4% of their mean size), by 0.009 eV or less in HSE06-D3(BJ) and RPBE (under 1%), and by 0.031 eV in rev-vdW-DF2 (3%). In the 38 quickest of 64 cases that were repeated whole, r²SCAN+rVV10's values differed by a median 0.013 eV (1%). But three of those searches ended with another path or site, and had values up to fourfold, or 1.5 eV, apart. RPBE has no dispersion term, so can put a state that dispersion binds, as it does a large adsorbed molecule, far too high. The methods' agreement is therefore also counted without it."], "members": [{"member": "(0001)-2×2 with metal adatoms, at an adatom and the nearest rest atom (bare Al and bare Al)", "note": "Its own record lists a doubt.", "r²SCAN+rVV10": 0.67, "HSE06-D3(BJ)": 0.73, "rev-vdW-DF2": 0.61, "RPBE": 0.64}, {"member": "(10-10), at two bonded surface atoms (bare Al and bare N)", "r²SCAN+rVV10": 0.85, "HSE06-D3(BJ)": 0.87, "rev-vdW-DF2": 0.83, "RPBE": 0.83}, {"member": "(11-20), at two bonded surface atoms (bare Al and bare N)", "note": "In its lowest product a fragment is also bonded to a further atom of the surface, and other members may have missed such a form.", "r²SCAN+rVV10": 1.18, "HSE06-D3(BJ)": 1.2, "rev-vdW-DF2": 1.16, "RPBE": 1.11}], "agreement": {"margin": 0.03, "all methods but RPBE": {"on_each_member's_sign": {"agree": 3, "disagree": 0}, "on_each_pair's_order": {"agree": 3, "disagree": 0}}, "all methods": {"on_each_member's_sign": {"agree": 3, "disagree": 0}, "on_each_pair's_order": {"agree": 3, "disagree": 0}}, "HSE06-D3(BJ) against r²SCAN+rVV10": {"on_each_member's_sign": {"agree": 3, "disagree": 0}, "on_each_pair's_order": {"agree": 3, "disagree": 0}, "mean_difference": 0.0333, "mean_absolute_difference_as_percent_of_the_mean_size": 3.7, "mean_absolute_difference_in_changes_between_members_as_percent_of_their_mean_size": 7.8}, "rev-vdW-DF2 against r²SCAN+rVV10": {"on_each_member's_sign": {"agree": 3, "disagree": 0}, "on_each_pair's_order": {"agree": 3, "disagree": 0}, "mean_difference": -0.0333, "mean_absolute_difference_as_percent_of_the_mean_size": 3.7, "mean_absolute_difference_in_changes_between_members_as_percent_of_their_mean_size": 7.8}, "RPBE against r²SCAN+rVV10": {"on_each_member's_sign": {"agree": 3, "disagree": 0}, "on_each_pair's_order": {"agree": 3, "disagree": 0}, "mean_difference": -0.04, "mean_absolute_difference_as_percent_of_the_mean_size": 4.4, "mean_absolute_difference_in_changes_between_members_as_percent_of_their_mean_size": 9.8}}}, {"quantity": "the largest rise on the whole way from the reactants to the products, any desorption included, in eV", "methods_and_checks": ["Plane-wave PAW DFT on slabs in VASP 6.6.1, with no zero-point terms. A learned potential proposed the structures, r²SCAN+rVV10 converged them, and any other method is a single point on those. This sort of step missed our check against measurements. Against 3 measured activation energies of hydrides' and HCl's sticking on Si(001) and Ge(001), with zero-point terms added and the lowest of our mechanisms for each, r²SCAN+rVV10 was off by 0.33 eV on average (98% of their mean size), and too low in each. On the same structures the error was 0.26 eV (77%) in HSE06-D3(BJ), 0.21 eV (62%) in rev-vdW-DF2, 0.19 eV (57%) in RPBE. An apparent activation energy of sticking is only a rough measure of the saddle's energy from the gas. These checks, and any counts of repeated searches, are from calculations in our DFT code, another code. On our DFT code's structures for 81 cases, VASP's barriers and energies differed from that code's by a mean 0.016 eV in r²SCAN+rVV10 (1.4% of their mean size), by 0.009 eV or less in HSE06-D3(BJ) and RPBE (under 1%), and by 0.031 eV in rev-vdW-DF2 (3%). In the 38 quickest of 64 cases that were repeated whole, r²SCAN+rVV10's values differed by a median 0.013 eV (1%). But three of those searches ended with another path or site, and had values up to fourfold, or 1.5 eV, apart. RPBE has no dispersion term, so can put a state that dispersion binds, as it does a large adsorbed molecule, far too high. The methods' agreement is therefore also counted without it."], "members": [{"member": "(0001)-2×2 with metal adatoms, at an adatom and the nearest rest atom (bare Al and bare Al)", "note": "Its own record lists a doubt.", "r²SCAN+rVV10": 0.67, "HSE06-D3(BJ)": 0.73, "rev-vdW-DF2": 0.61, "RPBE": 0.64}, {"member": "(10-10), at two bonded surface atoms (bare Al and bare N)", "r²SCAN+rVV10": 0.85, "HSE06-D3(BJ)": 0.87, "rev-vdW-DF2": 0.83, "RPBE": 0.83}, {"member": "(11-20), at two bonded surface atoms (bare Al and bare N)", "note": "In its lowest product a fragment is also bonded to a further atom of the surface, and other members may have missed such a form.", "r²SCAN+rVV10": 1.18, "HSE06-D3(BJ)": 1.2, "rev-vdW-DF2": 1.16, "RPBE": 1.11}], "agreement": {"margin": 0.03, "all methods but RPBE": {"on_each_member's_sign": {"agree": 3, "disagree": 0}, "on_each_pair's_order": {"agree": 3, "disagree": 0}}, "all methods": {"on_each_member's_sign": {"agree": 3, "disagree": 0}, "on_each_pair's_order": {"agree": 3, "disagree": 0}}, "HSE06-D3(BJ) against r²SCAN+rVV10": {"on_each_member's_sign": {"agree": 3, "disagree": 0}, "on_each_pair's_order": {"agree": 3, "disagree": 0}, "mean_difference": 0.0333, "mean_absolute_difference_as_percent_of_the_mean_size": 3.7, "mean_absolute_difference_in_changes_between_members_as_percent_of_their_mean_size": 7.8}, "rev-vdW-DF2 against r²SCAN+rVV10": {"on_each_member's_sign": {"agree": 3, "disagree": 0}, "on_each_pair's_order": {"agree": 3, "disagree": 0}, "mean_difference": -0.0333, "mean_absolute_difference_as_percent_of_the_mean_size": 3.7, "mean_absolute_difference_in_changes_between_members_as_percent_of_their_mean_size": 7.8}, "RPBE against r²SCAN+rVV10": {"on_each_member's_sign": {"agree": 3, "disagree": 0}, "on_each_pair's_order": {"agree": 3, "disagree": 0}, "mean_difference": -0.04, "mean_absolute_difference_as_percent_of_the_mean_size": 4.4, "mean_absolute_difference_in_changes_between_members_as_percent_of_their_mean_size": 9.8}}}, {"quantity": "the saddle's energy from the gas, in eV", "methods_and_checks": ["Plane-wave PAW DFT on slabs in VASP 6.6.1, with no zero-point terms. A learned potential proposed the structures, r²SCAN+rVV10 converged them, and any other method is a single point on those. This sort of step missed our check against measurements. Against 3 measured activation energies of hydrides' and HCl's sticking on Si(001) and Ge(001), with zero-point terms added and the lowest of our mechanisms for each, r²SCAN+rVV10 was off by 0.33 eV on average (98% of their mean size), and too low in each. On the same structures the error was 0.26 eV (77%) in HSE06-D3(BJ), 0.21 eV (62%) in rev-vdW-DF2, 0.19 eV (57%) in RPBE. An apparent activation energy of sticking is only a rough measure of the saddle's energy from the gas. These checks, and any counts of repeated searches, are from calculations in our DFT code, another code. On our DFT code's structures for 81 cases, VASP's barriers and energies differed from that code's by a mean 0.016 eV in r²SCAN+rVV10 (1.4% of their mean size), by 0.009 eV or less in HSE06-D3(BJ) and RPBE (under 1%), and by 0.031 eV in rev-vdW-DF2 (3%). In the 38 quickest of 64 cases that were repeated whole, r²SCAN+rVV10's values differed by a median 0.013 eV (1%). But three of those searches ended with another path or site, and had values up to fourfold, or 1.5 eV, apart. RPBE has no dispersion term, so can put a state that dispersion binds, as it does a large adsorbed molecule, far too high. The methods' agreement is therefore also counted without it."], "members": [{"member": "(0001)-2×2 with metal adatoms, at an adatom and the nearest rest atom (bare Al and bare Al)", "note": "Its own record lists a doubt.", "r²SCAN+rVV10": -0.73, "HSE06-D3(BJ)": -0.91, "rev-vdW-DF2": -0.68, "RPBE": -0.07}, {"member": "(10-10), at two bonded surface atoms (bare Al and bare N)", "r²SCAN+rVV10": -0.31, "HSE06-D3(BJ)": -0.41, "rev-vdW-DF2": -0.25, "RPBE": 0.25}, {"member": "(11-20), at two bonded surface atoms (bare Al and bare N)", "note": "In its lowest product a fragment is also bonded to a further atom of the surface, and other members may have missed such a form.", "r²SCAN+rVV10": 0.13, "HSE06-D3(BJ)": 0.03, "rev-vdW-DF2": 0.19, "RPBE": 0.65}], "agreement": {"margin": 0.03, "all methods but RPBE": {"on_each_member's_sign": {"agree": 2, "disagree": 0, "too_close_to_tell": 1}, "on_each_pair's_order": {"agree": 3, "disagree": 0}}, "all methods": {"on_each_member's_sign": {"agree": 1, "disagree": 1, "too_close_to_tell": 1}, "on_each_pair's_order": {"agree": 3, "disagree": 0}}, "HSE06-D3(BJ) against r²SCAN+rVV10": {"on_each_member's_sign": {"agree": 2, "disagree": 0, "too_close_to_tell": 1}, "on_each_pair's_order": {"agree": 3, "disagree": 0}, "mean_difference": -0.127, "mean_absolute_difference_as_percent_of_the_mean_size": 32.5, "mean_absolute_difference_in_changes_between_members_as_percent_of_their_mean_size": 9.3}, "rev-vdW-DF2 against r²SCAN+rVV10": {"on_each_member's_sign": {"agree": 3, "disagree": 0}, "on_each_pair's_order": {"agree": 3, "disagree": 0}, "mean_difference": 0.0567, "mean_absolute_difference_as_percent_of_the_mean_size": 14.5, "mean_absolute_difference_in_changes_between_members_as_percent_of_their_mean_size": 1.2}, "RPBE against r²SCAN+rVV10": {"on_each_member's_sign": {"agree": 2, "disagree": 1}, "on_each_pair's_order": {"agree": 3, "disagree": 0}, "mean_difference": 0.58, "mean_absolute_difference_as_percent_of_the_mean_size": 148.7, "mean_absolute_difference_in_changes_between_members_as_percent_of_their_mean_size": 16.3}}}, {"quantity": "the adsorption energy, in eV", "methods_and_checks": ["Plane-wave PAW DFT on slabs in VASP 6.6.1, with no zero-point terms. A learned potential proposed the structures, r²SCAN+rVV10 converged them, and any other method is a single point on those. This sort of step missed our check against measurements. Against 3 measured activation energies of hydrides' and HCl's sticking on Si(001) and Ge(001), with zero-point terms added and the lowest of our mechanisms for each, r²SCAN+rVV10 was off by 0.33 eV on average (98% of their mean size), and too low in each. On the same structures the error was 0.26 eV (77%) in HSE06-D3(BJ), 0.21 eV (62%) in rev-vdW-DF2, 0.19 eV (57%) in RPBE. An apparent activation energy of sticking is only a rough measure of the saddle's energy from the gas. These checks, and any counts of repeated searches, are from calculations in our DFT code, another code. On our DFT code's structures for 81 cases, VASP's barriers and energies differed from that code's by a mean 0.016 eV in r²SCAN+rVV10 (1.4% of their mean size), by 0.009 eV or less in HSE06-D3(BJ) and RPBE (under 1%), and by 0.031 eV in rev-vdW-DF2 (3%). In the 38 quickest of 64 cases that were repeated whole, r²SCAN+rVV10's values differed by a median 0.013 eV (1%). But three of those searches ended with another path or site, and had values up to fourfold, or 1.5 eV, apart. RPBE has no dispersion term, so can put a state that dispersion binds, as it does a large adsorbed molecule, far too high. The methods' agreement is therefore also counted without it."], "members": [{"member": "(0001)-2×2 with metal adatoms, at an adatom and the nearest rest atom (bare Al and bare Al)", "note": "Its own record lists a doubt.", "r²SCAN+rVV10": -1.4, "HSE06-D3(BJ)": -1.64, "rev-vdW-DF2": -1.29, "RPBE": -0.7}, {"member": "(10-10), at two bonded surface atoms (bare Al and bare N)", "r²SCAN+rVV10": -1.16, "HSE06-D3(BJ)": -1.28, "rev-vdW-DF2": -1.08, "RPBE": -0.58}, {"member": "(11-20), at two bonded surface atoms (bare Al and bare N)", "note": "In its lowest product a fragment is also bonded to a further atom of the surface, and other members may have missed such a form.", "r²SCAN+rVV10": -1.05, "HSE06-D3(BJ)": -1.17, "rev-vdW-DF2": -0.97, "RPBE": -0.45}], "agreement": {"margin": 0.03, "all methods but RPBE": {"on_each_member's_sign": {"agree": 3, "disagree": 0}, "on_each_pair's_order": {"agree": 3, "disagree": 0}}, "all methods": {"on_each_member's_sign": {"agree": 3, "disagree": 0}, "on_each_pair's_order": {"agree": 3, "disagree": 0}}, "HSE06-D3(BJ) against r²SCAN+rVV10": {"on_each_member's_sign": {"agree": 3, "disagree": 0}, "on_each_pair's_order": {"agree": 3, "disagree": 0}, "mean_difference": -0.16, "mean_absolute_difference_as_percent_of_the_mean_size": 13.3, "mean_absolute_difference_in_changes_between_members_as_percent_of_their_mean_size": 34.3}, "rev-vdW-DF2 against r²SCAN+rVV10": {"on_each_member's_sign": {"agree": 3, "disagree": 0}, "on_each_pair's_order": {"agree": 3, "disagree": 0}, "mean_difference": 0.09, "mean_absolute_difference_as_percent_of_the_mean_size": 7.5, "mean_absolute_difference_in_changes_between_members_as_percent_of_their_mean_size": 8.6}, "RPBE against r²SCAN+rVV10": {"on_each_member's_sign": {"agree": 3, "disagree": 0}, "on_each_pair's_order": {"agree": 3, "disagree": 0}, "mean_difference": 0.627, "mean_absolute_difference_as_percent_of_the_mean_size": 52.1, "mean_absolute_difference_in_changes_between_members_as_percent_of_their_mean_size": 34.3}}}, {"quantity": "the reaction energy, in eV", "methods_and_checks": ["Plane-wave PAW DFT on slabs in VASP 6.6.1, with no zero-point terms. A learned potential proposed the structures, r²SCAN+rVV10 converged them, and any other method is a single point on those. This sort of step missed our check against measurements. Against 3 measured activation energies of hydrides' and HCl's sticking on Si(001) and Ge(001), with zero-point terms added and the lowest of our mechanisms for each, r²SCAN+rVV10 was off by 0.33 eV on average (98% of their mean size), and too low in each. On the same structures the error was 0.26 eV (77%) in HSE06-D3(BJ), 0.21 eV (62%) in rev-vdW-DF2, 0.19 eV (57%) in RPBE. An apparent activation energy of sticking is only a rough measure of the saddle's energy from the gas. These checks, and any counts of repeated searches, are from calculations in our DFT code, another code. On our DFT code's structures for 81 cases, VASP's barriers and energies differed from that code's by a mean 0.016 eV in r²SCAN+rVV10 (1.4% of their mean size), by 0.009 eV or less in HSE06-D3(BJ) and RPBE (under 1%), and by 0.031 eV in rev-vdW-DF2 (3%). In the 38 quickest of 64 cases that were repeated whole, r²SCAN+rVV10's values differed by a median 0.013 eV (1%). But three of those searches ended with another path or site, and had values up to fourfold, or 1.5 eV, apart. RPBE has no dispersion term, so can put a state that dispersion binds, as it does a large adsorbed molecule, far too high. The methods' agreement is therefore also counted without it."], "members": [{"member": "(0001)-2×2 with metal adatoms, at an adatom and the nearest rest atom (bare Al and bare Al)", "note": "Other bonds changed too, so its value isn't this step's."}, {"member": "(10-10), at two bonded surface atoms (bare Al and bare N)", "r²SCAN+rVV10": -2.48, "HSE06-D3(BJ)": -2.67, "rev-vdW-DF2": -2.32, "RPBE": -1.83}, {"member": "(11-20), at two bonded surface atoms (bare Al and bare N)", "note": "In its lowest product a fragment is also bonded to a further atom of the surface, and other members may have missed such a form.", "r²SCAN+rVV10": -1.67, "HSE06-D3(BJ)": -1.87, "rev-vdW-DF2": -1.58, "RPBE": -0.95}], "agreement": {"margin": 0.03, "all methods but RPBE": {"on_each_member's_sign": {"agree": 2, "disagree": 0}, "on_each_pair's_order": {"agree": 1, "disagree": 0}}, "all methods": {"on_each_member's_sign": {"agree": 2, "disagree": 0}, "on_each_pair's_order": {"agree": 1, "disagree": 0}}, "HSE06-D3(BJ) against r²SCAN+rVV10": {"on_each_member's_sign": {"agree": 2, "disagree": 0}, "on_each_pair's_order": {"agree": 1, "disagree": 0}, "mean_difference": -0.195, "mean_absolute_difference_as_percent_of_the_mean_size": 9.4, "mean_absolute_difference_in_changes_between_members_as_percent_of_their_mean_size": 1.2}, "rev-vdW-DF2 against r²SCAN+rVV10": {"on_each_member's_sign": {"agree": 2, "disagree": 0}, "on_each_pair's_order": {"agree": 1, "disagree": 0}, "mean_difference": 0.125, "mean_absolute_difference_as_percent_of_the_mean_size": 6.0, "mean_absolute_difference_in_changes_between_members_as_percent_of_their_mean_size": 8.6}, "RPBE against r²SCAN+rVV10": {"on_each_member's_sign": {"agree": 2, "disagree": 0}, "on_each_pair's_order": {"agree": 1, "disagree": 0}, "mean_difference": 0.685, "mean_absolute_difference_as_percent_of_the_mean_size": 33.0, "mean_absolute_difference_in_changes_between_members_as_percent_of_their_mean_size": 8.6}}}]}